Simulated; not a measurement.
{"formula": "Cs2AgF4", "space_group": "Cmce", "property": "relaxed structure and ground state", "method": {"name": "revPBE+D3", "program": "dft", "in_general": "The crystal is relaxed with density functional theory in a plane-wave PAW code, using revPBE+D3, with spin. That is revPBE, a GGA functional, with the D3(BJ) correction for dispersion forces. DFT starts from a learned potential's guess (PET-MAD or PET-OMat) where that lies near the starting structure, and from the starting structure too where the guess goes far. A few collinear magnetic orders are tried wherever a moment survives, and the relaxation keeps the starting symmetry unless such an order lowers it. All this is at 0 K, for perfectly ordered crystals, without zero-point energy, spin–orbit coupling or a Hubbard U.", "caveats": ["An early structure has it in I4/mmm. This is the accepted orthorhombic one, with long and short Ag–F bonds in each layer."]}, "values": {"volume_Å3_per_atom": 22.84, "density_g_per_cm3": 4.67, "formation_energy_eV_per_atom": -2.053, "band_gap_eV": 0.36, "least_direct_gap_eV": 1.1, "magnetic_order": "ferromagnetic", "net_spin_moment_μB_per_formula_unit": 1.0, "largest_atomic_spin_moment_μB": 0.51}, "structure": {"cell": {"a": 14.528, "b": 6.634, "c": 6.634}, "sites": [["Cs", "8d", 0.3569, 0, 0], ["Ag", "4a", 0, 0, 0], ["F", "8d", 0.15, 0, 0], ["F", "8f", 0, 0.2277, 0.2276]], "relaxed_in": "revPBE+D3", "starting_structure": "a calculated one from the Materials Project", "before_relaxation": {"space_group": "Cmce", "cell": {"a": 14.291, "b": 6.435, "c": 6.434}, "sites": [["Cs", "8d", 0.3566, 0, 0], ["Ag", "4a", 0, 0, 0], ["F", "8d", 0.1494, 0, 0], ["F", "8f", 0, 0.2325, 0.2307]]}}, "notes_on_the_results": {"notes": ["Relaxed Cs₂AgF₄: space group Cmce, 14 atoms in the primitive cell, 22.84 Å³ per atom, 4.67 g/cm³", "Neighbours: Cs has 9 F (1 at 3.01, 4 at 3.14 and 4 at 3.32 Å). Ag has 6 F (2 at 2.14, 2 at 2.18 and 2 at 2.56 Å) [AgF₆ octahedron, uneven bonds]. F1 has 1 Ag at 2.18 Å and 5 Cs (1 at 3.01 and 4 at 3.32 Å). F2 has 2 Ag at 2.14 and 2.56 Å (180° apart) and 4 Cs at 3.14 Å. The shortest Cs–Ag distance is 3.91 Å.", "DFT ends in this structure both from the starting structure and from a learned potential's guess.", "Formation energy: −2.053 eV per atom, from bcc Cs (space group Im-3m), fcc Ag (space group Fm-3m) and F₂ molecules.", "Magnetism: undecided, since the lowest states are too close to rank with confidence. One has opposed spins and no net moment, and the results here are for another, which is ferromagnetic, with a net moment of 1.00 μB per formula unit (μ₀M = 0.073 T). The pairs that F bridges at over 140° are Ag–F–Ag at 4.69 Å (180°). The moments within atomic spheres, whose radii are about 0.4 of each atom's shortest bond and so grow with it, are Ag 0.51, F1 0.11, F2 0.12 μB.", "This is the lowest state found from nine collinear starts. On the structure relaxed from parallel spins, rougher runs with fewer k-points give the states these energies in meV per Ag, by the share of Ag–Ag pairs that are opposed: parallel, 0; none at 4.69 Å, none at 6.63 Å and all at 7.99 Å, +0.1; half at 4.69 Å, half at 6.63 Å and half at 7.99 Å, +1.6; half at 4.69 Å, half at 6.63 Å and none at 7.99 Å, +1.6; all at 4.69 Å, none at 6.63 Å and all at 7.99 Å, +17.2. With the full k-points, and relaxed only where that promised a gain, the best other state lies 0.1 meV per Ag higher. In the rougher runs, an opposed order at +1.6 meV per Ag has a gap in revPBE+D3 that is 0.24 eV wider than parallel spins'. The list leaves out further states, from +1.7 up.", "Band gap (revPBE+D3): 0.36 eV, from the top of the valence bands at Γ in the majority spin to the bottom of the conduction bands at the zone-boundary point k = (1, 0, 0.5) in the other. The least direct gap within one spin is 1.10 eV, at a point near k = (0, 0.2, 0.24). Here k is in the reciprocal axes of the conventional cell."]}, "run_times": {"this_calculation": ["revPBE+D3 single point, 13 runs: from 8 s (14 atoms, 36 k-points, light settings) to 45 s (28 atoms, 24 k-points, spin-polarised, light settings) on 4 vCPUs, summing to 4.5 min.", "revPBE+D3 single point, 5 runs (spin-polarised): from 8 s (28 atoms, 18 k-points, light settings) to 53 s (28 atoms, 96 k-points) on 16 vCPUs, summing to 2.0 min.", "revPBE+D3 relaxation (14 atoms, 144 k-points, spin-polarised, 8 steps): 76 s on 16 vCPUs (Intel Xeon).", "revPBE+D3 relaxation (14 atoms, 36 k-points, spin-polarised, 5 steps): 23 s on 4 vCPUs (Intel Xeon).", "revPBE+D3 single point with band energies, 4 runs (14 atoms, 192 k-points, spin-polarised): from 10 s (bands at 22 k-points) to 20 s (bands at 97 k-points) on 16 vCPUs, summing to 56 s.", "s-dftd3, D3 dispersion energies at several volumes (14 atoms): 1 s on 4 vCPUs (AMD EPYC).", "Together these used 87 vCPU-minutes."]}}